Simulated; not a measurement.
{"material": "Hf0.5Zr0.5O2 with Ba on 3.12% of the cation sites and compensating vacancies on 1.56% of the O sites, as a (001) film at +3% biaxial strain", "series": ["Hf0.5Zr0.5O2 with 1 X on cation sites and 1 anion vacancy, in a cell of 32 formula units, as a (001) film at +3% strain: the element X changes", "Hf0.5Zr0.5O2 with 1 Ba on cation sites and 1 anion vacancy, in a cell of 32 formula units, as a (001) film: the strain changes", "Fluorite oxides with 1 Ba on cation sites and 1 anion vacancy, in a cell of 32 formula units, as a (001) film at +3% strain: the host changes"], "method": "Plane-wave PAW DFT in our DFT code, with static nuclei, in a neutral periodic cell of 32 formula units, Zr16Hf15BaO63. Structures were searched with the learned potential PET-MAD, which also proposed the steps, and relaxed on r²SCAN+rVV10's forces at the k-point (¼, ¼, ¼). Values in r²SCAN, PBEsol and LDA are each relaxed again in that functional, on its own lattice, and HSE06's are single points on the r²SCAN+rVV10 structures. Energies, gaps and charges are taken on four k-points that include Γ, after a search for lower electronic states, which also tries spin in the main method, and in the others if the gap is narrow. A gap is between the last filled and the first empty level there, a defect's included. The smooth cutoff is centred at 570 eV, or 510 eV in HSE06. The film is a bulk cell with no surfaces, whose plane is held at this strain from the same composition's stress-free polar phase (positive is tensile). It can stretch and shear out of that plane. The polar phase's long axis is a, its polar and spacer layers alternate along b, and its polar axis is c. Space groups are those of the pure oxides. The starting state was tested for a plateau by relaxing its atoms further, towards 0.001 eV/Å, and then its cell if they moved, and any fall of over 0.5 meV per formula unit was kept. The reversed states and any minimum on a route weren't tested so. The cations are in one fixed quasi-random arrangement. Coordinations are Hoppe's effective ones, with their weighted bond lengths. The dopants' and vacancies' sites aren't searched again in the reversed state, so it can differ in energy. Uniform reversal is a climbing elastic band on which the rows of anions along c are held in step, as is the ions' net shift along a and b. The atoms are otherwise free. A barrier is its top over the starting state. That top wasn't tested for a second unstable direction, so a lower way may lie beside it. The polarisation is half the charge that a reversal moves along c, by Berry phases. Those phases, and the images' and the reversed state's energies, are at (¼, ¼, ¼). The steepest slope is the field along c at which the band's own path would run downhill throughout. Nothing is relaxed in a field, so it only estimates the intrinsic coercive field. Real films switch by nuclei and moving walls, at lower fields. The free path holds no atoms, and its barrier depends on the cell's size. It was searched with PET-MAD, on which its way between the saddles rests. The other methods have only the saddle that is highest in the main one.", "known_errors": ["The checks against measurements give mean differences, for r²SCAN+rVV10 unless another method is named. Our marks were set beforehand. A value's is in brackets, and changes between compositions or stresses have to be within 50% of their size, with 80% going the right way.", "The polarisation by the tetragonal route, against spontaneous ones inferred from Y-doped HfO2 films: 12% off on 3 values (mark 20%). This met our marks.", "That polarisation, against √3 times the remanent one of (111) HfO2 films with Ce, Y or Zr: 2.1 times as large on 5 values (mark 20%); the changes are 46% off; 2 of 2 go the right way. This missed our marks. A remanent value counts only the part of a film that is polar and switches.", "The steepest slope of a uniform reversal's energy against its polarisation, on the route where it's least, against the coercive fields along c of (111) HfO2 films with Ce, Y or Zr: 7.7 times as large on 5 values (mark 50%). This missed our marks. Films switch by nuclei and moving walls.", "Barriers have no measured values. Other dopants weren't checked, nor the effects of vacancies or strain.", "VASP's r²SCAN+rVV10 differs by 4% on 22 barriers (of 74 meV per formula unit on average).", "In undoped crystals, on 24 barriers (of 106 meV per formula unit on average), the differences from the RPA are 5% for r²SCAN+rVV10, 7% for r²SCAN, 5% for PBEsol, 9% for LDA and 12% for HSE06.", "The free path is searched twice, the second time harder, and the lower sound one is kept. ", "Our DFT code warns that the Berry phases' mesh is coarse, but 2×2×4 k-points changed 15 polarisations by 0.3% at most.", "Another quasi-random arrangement of the dopants changed 48 uniform barriers by 11% on average, and 37 meV per formula unit at most."], "doubts": ["Some of these results are doubtful; see the notes after them."], "starting_state": {"r²SCAN+rVV10": {"a_b_c_A": [5.43, 5.194, 5.013], "volume_per_cation_site_A3": 35.35, "by_element": {"Ba": {"coordination": 7.0, "bond_A": 2.629, "bader_charge_e": 1.54}, "Hf": {"coordination": 6.2, "bond_A": 2.133, "bader_charge_e": 2.73}, "Zr": {"coordination": 6.3, "bond_A": 2.152, "bader_charge_e": 2.69}, "O": {"coordination": 3.1, "bond_A": 2.145, "bader_charge_e": -1.36}}, "mean_anion_shifts_from_fluorite_A": {"tetragonal_along_a": 0.399, "polar_along_c": 0.237, "antipolar_along_c": 0.26}, "mean_stress_in_the_plane_GPa": 10.2}, "gap_eV": {"r²SCAN+rVV10": 4.03, "HSE06": 5.11}}, "uniform_reversal": {"by the tetragonal structure": {"motion": "The threefold oxygens go back through their fluorite sites, and the same layers end polar.", "no_band_to_a_reversed_state": "In r²SCAN+rVV10 the reversed state relaxed to a structure nearer to the monoclinic phase. It ended 0.15 Å rms from the pure monoclinic phase, with 0 atoms over 0.7 Å from its sites, and 12% of the way to the Pbcn phase."}, "with the layers changing roles": {"motion": "The spacer layers turn polar as the polar ones turn into spacers. Halfway is the Pbcn structure, or the tetragonal one where the antipolar shift vanishes.", "no_band_to_a_reversed_state": "In r²SCAN+rVV10 the reversed state relaxed to a structure nearer to the monoclinic phase. It ended 0.15 Å rms from the pure monoclinic phase, with 0 atoms over 0.7 Å from its sites, and 17% of the way to the tetragonal phase."}, "across the cation planes": {"motion": "The threefold oxygens go on through a plane of cations, by the Pbcm structure. That moves charge the opposite way to the other two routes.", "barrier_meV_per_formula_unit": {"r²SCAN+rVV10": 156.7, "PBEsol": 156.3, "LDA": 139.1, "HSE06": 198.2}, "polarisation_uC_per_cm2": {"r²SCAN+rVV10": 71.5, "PBEsol": 71.1, "LDA": 67.7}, "steepest_slope_as_a_field_there_and_back_MV_per_cm": {"r²SCAN+rVV10": [15.3, 15.3], "PBEsol": [15.5, 15.5], "LDA": [15.0, 14.9]}, "reversed_state's_energy_meV_per_formula_unit": {"r²SCAN+rVV10": 1.4, "PBEsol": 1.1, "LDA": 0.8}, "r²SCAN+rVV10": {"anions'_mean_travel_against_the_cations_A": 0.757, "effective_charge_of_an_anion_over_that_travel_e": -2.12, "images": {"charge_switched_uC_per_cm2": [0.0, 9.1, 19.9, 34.3, 51.9, 71.7, 91.4, 109.1, 123.4, 134.1, 143.0], "energy_meV_per_formula_unit": [0.0, 8.9, 37.7, 86.2, 135.2, 156.5, 135.3, 86.2, 38.5, 10.1, 1.4], "largest_force_left_eV_per_A": 0.04}}, "top": {"r²SCAN+rVV10": {"a_b_c_A": [5.43, 5.194, 4.832], "volume_per_cation_site_A3": 34.07, "by_element": {"Ba": {"coordination": 7.7, "bond_A": 2.657, "bader_charge_e": 1.53}, "Hf": {"coordination": 6.5, "bond_A": 2.159, "bader_charge_e": 2.72}, "Zr": {"coordination": 6.3, "bond_A": 2.165, "bader_charge_e": 2.67}, "O": {"coordination": 3.1, "bond_A": 2.154, "bader_charge_e": -1.35}}, "mean_anion_shifts_from_fluorite_A": {"tetragonal_along_a": 0.359, "polar_along_c": 0.594, "antipolar_along_c": 0.594}, "mean_stress_in_the_plane_GPa": 13.0}, "gap_eV": {"r²SCAN+rVV10": 3.38, "HSE06": 4.47}}}}, "lowest_free_path_found": {"search": "PET-MAD relaxed 2 paths, towards 1 reversed state. The one that was kept, by its r²SCAN+rVV10 top, began as the route across the cation planes, taken by single rows of oxygen. It has 8 high summits in PET-MAD, of which r²SCAN+rVV10 refined 1.", "barrier_meV_per_formula_unit": {"r²SCAN+rVV10": 38.1, "PBEsol": 34.5, "LDA": 32.0, "HSE06": 45.5}, "PET-MAD": {"deepest_well_on_the_way_under_both_polar_states_meV_per_formula_unit": 38}, "r²SCAN+rVV10": {"barrier_eV_per_cell": 1.22, "barrier_over_the_lowest_uniform_one": 0.24, "rows_of_oxygen_at_the_top": {"under a fifth of the way": 0, "on their way": 3, "over four fifths of the way": 5}}, "top": {"r²SCAN+rVV10": {"a_b_c_A": [5.43, 5.194, 5.003], "angles_deg": [87.2, 90.0, 90.0], "volume_per_cation_site_A3": 35.23, "by_element": {"Ba": {"coordination": 7.2, "bond_A": 2.64, "bader_charge_e": 1.54}, "Hf": {"coordination": 6.5, "bond_A": 2.144, "bader_charge_e": 2.73}, "Zr": {"coordination": 6.4, "bond_A": 2.162, "bader_charge_e": 2.68}, "O": {"coordination": 3.2, "bond_A": 2.153, "bader_charge_e": -1.35}}, "mean_anion_shifts_from_fluorite_A": {"tetragonal_along_a": 0.258, "polar_along_c": 0.862, "antipolar_along_c": 0.856}, "mean_stress_in_the_plane_GPa": 11.9}, "gap_eV": {"r²SCAN+rVV10": 4.13, "HSE06": 5.24}}}, "changes": {"from": "Hf0.5Zr0.5O2 with Ba on 3.12% of the cation sites and compensating vacancies on 1.56% of the O sites, as a (001) film at 0% biaxial strain", "the barrier to uniform reversal across the cation planes, in meV per formula unit": {"r²SCAN+rVV10": 11.1, "PBEsol": 9.3, "LDA": -5.1, "HSE06": 24.0, "methods_agree_on_the_sign": "no among these, but the polar phase isn't kept in r²SCAN"}, "the barrier on the lowest free path found, in meV per formula unit": {"r²SCAN+rVV10": 8.7, "PBEsol": 12.1, "LDA": 3.6, "HSE06": 19.8, "methods_agree_on_the_sign": "yes among these, but the polar phase isn't kept in r²SCAN", "note": "The other case's record lists a doubt on this."}, "the polarisation that reverses across the cation planes, in μC/cm²": {"r²SCAN+rVV10": 7.5, "PBEsol": 7.0, "LDA": 3.9, "methods_agree_on_the_sign": "yes among these, but the polar phase isn't kept in r²SCAN"}}, "r²SCAN+rVV10_structure_at_the_top_across_the_cation_planes": {"cell_A": [[10.86, 0.0, 0.0], [0.0, 10.388, 0.0], [-0.006, -0.007, 9.663]], "fractional_positions": {"Ba": "0.9929 0.9753 0.9748", "Hf": "0.0221 0.0039 0.4743; 0.9869 0.2408 0.7198; 0.0234 0.5002 0.4745; 0.9881 0.7358 0.2445; 0.2696 0.2400 0.4745; 0.2722 0.7428 0.4741; 0.4848 0.2418 0.2294; 0.4844 0.2429 0.7214; 0.5120 0.5118 0.9750; 0.5165 0.5079 0.4753; 0.4839 0.7432 0.2268; 0.7365 0.0194 0.7292; 0.7606 0.2462 0.9761; 0.7707 0.2468 0.4747; 0.7519 0.7408 0.9754", "Zr": "0.9871 0.2410 0.2285; 0.0126 0.5180 0.9758; 0.9883 0.7366 0.7059; 0.2351 0.0115 0.2246; 0.2350 0.0133 0.7245; 0.2606 0.2420 0.9750; 0.2367 0.5086 0.2255; 0.2370 0.5099 0.7236; 0.2694 0.7451 0.9754; 0.5126 0.0149 0.9750; 0.5221 0.0081 0.4750; 0.4840 0.7458 0.7241; 0.7354 0.0160 0.2210; 0.7340 0.5074 0.2246; 0.7351 0.5083 0.7245; 0.7606 0.7324 0.4743", "O": "0.1302 0.1589 0.1058; 0.1289 0.1455 0.3525; 0.1277 0.1471 0.5971; 0.1290 0.1602 0.8436; 0.0562 0.4282 0.2354; 0.1971 0.4211 0.4727; 0.0574 0.4262 0.7129; 0.1906 0.4302 0.9780; 0.1177 0.6620 0.1012; 0.1321 0.6444 0.3529; 0.1325 0.6440 0.5956; 0.1199 0.6593 0.8482; 0.0630 0.9165 0.2476; 0.2013 0.9230 0.4747; 0.0627 0.9177 0.7005; 0.2165 0.9254 0.9756; 0.3773 0.1084 0.1012; 0.3789 0.1025 0.3505; 0.3787 0.1030 0.5997; 0.3769 0.1080 0.8487; 0.3094 0.3294 0.2352; 0.4475 0.3257 0.4758; 0.3092 0.3300 0.7153; 0.4396 0.3342 0.9731; 0.3760 0.6042 0.1008; 0.3795 0.6021 0.3501; 0.3788 0.6021 0.5992; 0.3753 0.6031 0.8494; 0.3110 0.8269 0.2295; 0.4493 0.8243 0.4750; 0.3100 0.8280 0.7210; 0.4515 0.8266 0.9736; 0.6189 0.1534 0.1005; 0.6288 0.1500 0.3511; 0.6302 0.1496 0.5993; 0.6200 0.1528 0.8494; 0.5568 0.4247 0.2263; 0.6923 0.4268 0.4738; 0.5582 0.4246 0.7228; 0.6920 0.4310 0.9770; 0.6218 0.6529 0.1000; 0.6262 0.6485 0.3481; 0.6276 0.6482 0.6016; 0.6231 0.6511 0.8507; 0.5612 0.9225 0.2308; 0.6996 0.9166 0.4738; 0.5634 0.9242 0.7189; 0.6949 0.9320 0.9768; 0.8578 0.1286 0.1065; 0.8805 0.0978 0.3508; 0.8803 0.0974 0.6001; 0.8583 0.1304 0.8434; 0.8081 0.3331 0.2472; 0.9508 0.3206 0.4749; 0.8100 0.3341 0.7015; 0.9346 0.3426 0.9762; 0.8751 0.6147 0.0992; 0.8748 0.6012 0.3505; 0.8748 0.6015 0.5985; 0.8752 0.6149 0.8508; 0.8269 0.8398 0.1812; 0.9425 0.8181 0.4731; 0.8257 0.8426 0.7699"}}, "notes_on_the_results": {"doubts": ["In r²SCAN, the polar phase relaxed to a structure nearer to the monoclinic phase. It ended 0.15 Å rms from the pure monoclinic phase, with 0 atoms over 0.7 Å from its sites, and 17% of the way to the tetragonal phase."]}, "run_times": ["tighter r²SCAN+rVV10 relaxations of the phases in our DFT code, 6 runs (95 atoms): 66 to 117 s each on 8 vCPUs (AMD EPYC 9755, Intel Xeon).", "one route's r²SCAN+rVV10 relaxations and elastic bands in our DFT code, with starts and steps from PET-MAD, 3 runs (95 atoms): 325 to 667 s each on 8 vCPUs (AMD EPYC 9755).", "a search for paths with PET-MAD, and its r²SCAN+rVV10 saddles in our DFT code, 2 runs (95 atoms): 591 to 707 s each on 16 vCPUs (Intel Xeon 6975P-C).", "r²SCAN+rVV10 single points in our DFT code, with a search for lower electronic states and Bader charges (95 atoms): 2,310 s on 8 vCPUs (AMD EPYC 9755).", "the phases, bands and saddle relaxed again in r²SCAN, in our DFT code, with steps from PET-MAD (95 atoms): 521 s on 8 vCPUs (AMD EPYC 9755).", "tighter r²SCAN relaxations of the phases in our DFT code (95 atoms): 354 s on 8 vCPUs (AMD EPYC 9755).", "r²SCAN single points in our DFT code, with a search for lower electronic states (95 atoms): 452 s on 8 vCPUs (AMD EPYC 9755).", "the phases, bands and saddle relaxed again in PBEsol, in our DFT code, with steps from PET-MAD (95 atoms): 937 s on 8 vCPUs (Intel Xeon Platinum 8488C).", "tighter PBEsol relaxations of the phases in our DFT code (95 atoms): 262 s on 8 vCPUs (AMD EPYC 9755).", "PBEsol single points in our DFT code, with a search for lower electronic states (95 atoms): 207 s on 8 vCPUs (AMD EPYC 9755).", "the phases, bands and saddle relaxed again in LDA, in our DFT code, with steps from PET-MAD (95 atoms): 585 s on 8 vCPUs (AMD EPYC 9755).", "tighter LDA relaxations of the phases in our DFT code (95 atoms): 189 s on 8 vCPUs (AMD EPYC 9755).", "LDA single points in our DFT code, with a search for lower electronic states (95 atoms): 144 s on 8 vCPUs (AMD EPYC 9755).", "HSE06 single points in our DFT code, with a search for lower electronic states (95 atoms): 58 s on one H100.", "r²SCAN+rVV10 single points in our DFT code, with a search for lower electronic states and Berry phases (95 atoms): 830 s on 8 vCPUs (AMD EPYC 9755).", "PBEsol single points in our DFT code, with a search for lower electronic states and Berry phases (95 atoms): 145 s on 8 vCPUs (AMD EPYC 9755).", "LDA single points in our DFT code, with a search for lower electronic states and Berry phases (95 atoms): 203 s on 8 vCPUs (AMD EPYC 9755)."]}